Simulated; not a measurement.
{"material": "amorphous Hf₄₂Ti₂₄Si₁₉Al₁₅ oxide", "family": "amorphous high-κ oxides", "design": {"base": "Hf", "second": "Si", "second_percent": 19, "third": "Ti", "third_percent": 24, "fourth": "Al", "fourth_percent": 15, "nitrogen": 0}, "nominal_atomic_percent": {"Al": 5.13, "Hf": 14.36, "O": 65.81, "Si": 6.5, "Ti": 8.21}, "method": "One cell of this glass, which learned potentials quenched from the melt and DFT then relaxed. One cell's values scatter about the glass's. Springs kept the hot anions from pairing. So fast a quench leaves more disorder than a real glass has, and the composition may really crystallise or unmix. VASP then calculated the cells in r²SCAN+rVV10 at one k-point, without spin. A learned potential proposes how the ions follow a strain or a field, and directions in which it slides are pinned. That can leave one cell's modulus a fifth too high. The moduli are Voigt's averages, an upper bound. Neighbours are counted within 1.32 times the cation's usual distance to its three nearest anions, and their means are over the cations. The mean bond length averages each kind of bond's median. The formation energy is from the elements' crystals and molecules, with no correction. The electrons' responses are plain r²SCAN's. The spectrum is of independent electrons on a finer mesh, with the empty bands raised by HSE06's shift. Tauc's line is fitted where α is 30,000 to 200,000 per cm, and no gap is given where it ends well below the cells' lowest transitions. The index is at 633 nm, from ε∞ in a finite field, with that spectrum's dispersion.", "check_against_measurements": {"summary": "Against measurements on dense films and bulk glasses of oxides and oxynitrides, this method's mean error, and its root-mean-square error in a change, were: density 1% low and 5% (45 cases); Young's modulus 18% low and 21% (29 cases); index 1% high and 3% (34 cases); dielectric constant κ 3% low and 37% (76 cases); Tauc gap 13% low and 23% (31 cases, and 1 with no value). Over amorphous materials of all sorts, they were 1% high and 2% for 50 bond lengths, and 1% high and 13% for 53 coordination numbers. No formation energy or thermal conductivity was compared.", "properties": {"density": {"bar": "met", "least_change_taken_as_resolved": "12%"}, "Young's modulus": {"bar": "missed, with an error in a change of 21% (23% among films), against a bar of 11% and 64% for predicting no change", "least_change_taken_as_resolved": "26%"}, "refractive index": {"bar": "missed, with an error in a change of 4.1% among films, against a bar of 3.5% and 19% for predicting no change", "least_change_taken_as_resolved": "7%"}, "dielectric constant κ": {"bar": "missed, with an error in a change of 37% (45% among films), against a bar of 15% and 90% for predicting no change", "least_change_taken_as_resolved": "57%"}, "Tauc gap": {"bar": "missed, with an error in a change of 23%, against a bar of 9% and 39% for predicting no change", "least_change_taken_as_resolved": "26%"}, "mean bond length": {"bar": "missed, with an error in a change of 2.7% among films, against a bar of 2% and 22% for predicting no change", "least_change_taken_as_resolved": "4%"}, "mean coordination number": {"bar": "missed, with an error in a change of 13% (15% among films), against a bar of 10% and 69% for predicting no change", "least_change_taken_as_resolved": "17%"}}}, "atoms_in_the_cell": {"Al": 6, "Hf": 14, "O": 65, "Si": 6, "Ti": 8}, "density_g_per_cm3": 5.821, "youngs_modulus_gpa": 114.048, "mean_coordination": 5.441, "mean_bond_length_angstrom": 1.958, "formation_energy_ev_per_atom": -3.379, "static_dielectric_constant": 12.487, "refractive_index": 1.958, "tauc_gap_ev": 4.611, "bulk_modulus_gpa": 89.24, "shear_modulus_gpa": 44.308, "electronic_dielectric_constant": 3.713, "hse06_gap_between_levels_at_gamma_ev": 4.272, "failures": [], "structure_from_the_learned_potential": {"cubic_cell_side_angstrom": 10.726, "positions_angstrom": {"Al": [[9.951, 5.769, 10.406], [8.187, 0.036, 7.345], [9.452, 0.008, 4.716], [9.257, 2.692, 9.325], [5.051, 0.32, 7.291], [6.921, 6.464, 0.909]], "Hf": [[2.455, 0.25, 10.623], [5.867, 9.701, 9.826], [6.615, 2.198, 5.351], [3.276, 5.523, 1.035], [8.205, 7.572, 8.84], [2.124, 10.396, 5.15], [0.951, 8.458, 7.824], [1.874, 6.448, 5.375], [5.335, 3.229, 2.411], [0.132, 0.558, 1.902], [9.691, 5.674, 6.89], [5.198, 2.58, 9.993], [8.465, 3.187, 1.478], [4.585, 8.187, 6.42]], "O": [[9.172, 0.984, 8.484], [0.268, 6.935, 0.504], [9.563, 1.924, 2.66], [1.458, 9.357, 1.69], [6.988, 7.941, 1.832], [3.402, 4.744, 5.39], [4.738, 1.988, 6.762], [7.293, 3.127, 3.451], [1.891, 8.463, 4.235], [5.119, 6.669, 7.547], [7.26, 5.064, 1.962], [9.656, 4.556, 2.661], [4.254, 4.993, 2.894], [1.838, 8.912, 9.669], [8.575, 1.501, 5.026], [6.349, 8.486, 5.465], [2.59, 7.693, 6.964], [1.146, 10.094, 6.831], [1.877, 1.256, 1.457], [8.529, 9.569, 3.752], [3.583, 9.817, 3.067], [9.096, 9.807, 6.177], [8.428, 6.864, 4.139], [3.195, 6.043, 9.772], [9.2, 1.653, 0.157], [6.291, 7.692, 9.64], [4.469, 1.473, 2.19], [7.51, 2.988, 9.064], [4.391, 10.113, 0.59], [8.387, 6.586, 10.641], [3.958, 6.993, 4.769], [6.696, 0.48, 6.524], [8.444, 7.364, 6.832], [3.966, 10.164, 5.977], [0.994, 5.99, 3.692], [0.822, 3.378, 3.742], [7.861, 5.456, 8.17], [9.51, 4.08, 10.619], [2.228, 2.883, 7.245], [4.847, 9.424, 8.112], [6.578, 2.608, 0.836], [10.287, 3.572, 8.104], [0.183, 7.247, 6.287], [5.312, 6.019, 0.415], [10.201, 6.391, 8.73], [0.39, 0.1, 10.465], [6.194, 10.374, 2.683], [1.474, 4.701, 1.46], [5.732, 0.835, 9.03], [4.945, 2.837, 4.405], [4.201, 3.67, 0.69], [9.595, 9.669, 1.228], [0.008, 2.33, 5.899], [6.14, 5.438, 4.595], [7.435, 10.312, 0.295], [3.072, 7.322, 1.958], [6.897, 3.629, 6.593], [0.824, 4.866, 6.382], [9.906, 8.837, 9.352], [7.695, 9.615, 8.634], [9.031, 4.468, 5.219], [3.4, 1.638, 9.723], [2.587, 1.548, 4.857], [5.446, 4.319, 8.825], [0.314, 0.081, 3.942]], "Si": [[2.51, 8.588, 2.721], [0.722, 3.309, 6.965], [4.696, 10.633, 2.177], [6.947, 4.144, 8.1], [4.53, 5.498, 4.428], [0.604, 4.696, 2.811]], "Ti": [[7.703, 9.492, 2.06], [0.423, 8.655, 0.191], [8.058, 8.31, 5.242], [3.437, 2.775, 5.776], [9.104, 10.607, 10.076], [9.86, 2.943, 4.399], [4.885, 6.17, 9.272], [7.817, 5.225, 3.813]]}}, "structure_relaxed_by_dft": {"cubic_cell_side_angstrom": 10.665, "positions_angstrom": {"Al": [[9.909, 5.712, 10.354], [8.137, 0.027, 7.295], [9.423, 10.664, 4.708], [9.194, 2.667, 9.28], [5.014, 0.321, 7.284], [6.85, 6.448, 0.867]], "Hf": [[2.441, 0.226, 10.545], [5.832, 9.634, 9.796], [6.563, 2.161, 5.307], [3.216, 5.484, 0.992], [8.159, 7.512, 8.797], [2.1, 10.359, 5.136], [0.947, 8.382, 7.802], [1.853, 6.429, 5.333], [5.277, 3.234, 2.387], [0.129, 0.577, 1.873], [9.622, 5.628, 6.842], [5.175, 2.564, 9.908], [8.391, 3.143, 1.471], [4.567, 8.151, 6.367]], "O": [[9.11, 0.983, 8.435], [0.284, 6.881, 0.515], [9.5, 1.916, 2.674], [1.475, 9.35, 1.69], [6.906, 7.892, 1.847], [3.374, 4.761, 5.368], [4.733, 1.996, 6.751], [7.236, 3.098, 3.416], [1.852, 8.426, 4.223], [5.18, 6.661, 7.493], [7.157, 5.024, 1.925], [9.566, 4.565, 2.598], [4.185, 4.986, 2.853], [1.853, 8.858, 9.641], [8.528, 1.475, 5.029], [6.328, 8.451, 5.391], [2.593, 7.627, 6.934], [1.156, 10.039, 6.835], [1.854, 1.298, 1.402], [8.523, 9.502, 3.732], [3.587, 9.752, 3.094], [9.072, 9.733, 6.159], [8.418, 6.813, 4.09], [3.124, 6.004, 9.661], [9.154, 1.618, 0.179], [6.272, 7.632, 9.656], [4.401, 1.477, 2.206], [7.437, 2.965, 9.025], [4.373, 10.049, 0.617], [8.353, 6.531, 10.6], [3.931, 6.997, 4.703], [6.645, 0.452, 6.482], [8.38, 7.312, 6.797], [3.944, 10.12, 5.963], [0.979, 5.981, 3.631], [0.813, 3.376, 3.71], [7.83, 5.414, 8.134], [9.439, 4.034, 10.552], [2.245, 2.914, 7.269], [4.815, 9.351, 8.087], [6.514, 2.555, 0.831], [10.206, 3.565, 8.057], [0.166, 7.22, 6.251], [5.235, 5.972, 0.386], [10.16, 6.344, 8.681], [0.375, 0.081, 10.39], [6.192, 10.363, 2.69], [1.42, 4.649, 1.4], [5.743, 0.813, 8.986], [4.903, 2.874, 4.39], [4.153, 3.643, 0.651], [9.56, 9.59, 1.232], [0.052, 2.281, 5.897], [6.103, 5.424, 4.545], [7.42, 10.216, 0.301], [3.039, 7.289, 1.911], [6.887, 3.605, 6.53], [0.816, 4.839, 6.327], [9.871, 8.77, 9.295], [7.658, 9.545, 8.584], [8.996, 4.426, 5.167], [3.406, 1.573, 9.606], [2.579, 1.573, 4.861], [5.388, 4.297, 8.731], [0.332, 0.11, 3.93]], "Si": [[2.504, 8.541, 2.72], [0.736, 3.301, 6.956], [4.679, 10.587, 2.194], [6.898, 4.117, 8.037], [4.495, 5.494, 4.379], [0.569, 4.684, 2.768]], "Ti": [[7.67, 9.427, 2.064], [0.433, 8.595, 0.227], [8.037, 8.241, 5.203], [3.433, 2.799, 5.774], [9.065, 10.524, 10.008], [9.835, 2.896, 4.412], [4.822, 6.137, 9.193], [7.773, 5.189, 3.754]]}}, "run_times": ["melt and quench on the learned potential PET-MAD-S 1.6 (with VASP's single points, to correct its pressure), 6 runs (97 to 100 atoms): 4,872 to 9,460 s each on 4 vCPUs (AMD EPYC).", "r²SCAN+rVV10 relaxation in VASP, 6 runs (97 to 100 atoms): 485 to 1,251 s each on 16 vCPUs (AMD EPYC).", "r²SCAN response to a field in VASP, 4 runs (97 to 100 atoms): 781 to 2,022 s each on 16 vCPUs (AMD EPYC, Intel Xeon).", "r²SCAN+rVV10 force constants in VASP, 4 runs (97 to 100 atoms): 426 to 849 s each on 16 vCPUs (AMD EPYC, Intel Xeon).", "r²SCAN+rVV10 elastic constants in VASP, 5 runs (97 to 100 atoms): 1,238 to 1,888 s each on 16 vCPUs (AMD EPYC, Intel Xeon).", "HSE06 levels in VASP, 4 runs (97 to 100 atoms): 225 to 283 s each on 16 vCPUs (AMD EPYC).", "r²SCAN optical spectrum in VASP, 4 runs (97 to 100 atoms): 428 to 1,143 s each on 16 vCPUs (AMD EPYC, Intel Xeon).", "r²SCAN+rVV10 elastic constants in VASP, with no result: 3,139 s on 16 vCPUs (AMD EPYC)."]}